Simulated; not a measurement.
{"formula": "RbTl2Sn2Cl7", "space_group": "Imm2", "property": "relaxed structure and formation energy", "method": {"name": "r²SCAN+rVV10", "program": "our DFT code"}, "notes": ["A learned potential took the relaxation's first steps, and DFT finished it. No distortion of lower symmetry was looked for, except any that an order of spins or orbitals brings, so the crystal may be unstable against one.", "The values with spin–orbit coupling rest on a further run, with no atom moved. All the others leave it out. In our tests on six compounds, our DFT code and VASP differed by 0.01 eV per atom on average in the coupling's effect on the formation energy.", "The hull is built from a list of measured and predicted phases of these elements, in the same method. Most of those were relaxed by a learned potential and then loosely by DFT, which in a few left the potential's cell as it was.", "Without spin–orbit coupling, which lowers free atoms of Tl, Pb, Bi and Po, the cohesive energy is too high.", "A label such as Cl1 counts that element's sites, in the structure's order.", "The formation energy is relative to bcc Rb, hcp Tl, grey Sn and Cl₂ molecules.", "Our list of phases has no other structure of this formula, so none was compared.", "Without spin–orbit coupling, the gap in r²SCAN+rVV10 of a halide of Tl or Pb is typically about 10% too narrow.", "With spin–orbit coupling a gap in r²SCAN+rVV10 is usually too narrow, so it needn't be nearer the real one than the gap without."], "structure": {"cell": {"a": 5.5, "b": 23.607, "c": 6.16}, "sites": [["Rb", "2a", 0, 0, 0], ["Tl", "4d", 0, 0.2886, 0.4253], ["Sn", "4d", 0, 0.3906, 0.0239], ["Cl", "2b", 0, 0.5, 0.139], ["Cl", "4d", 0, 0.1029, 0.5246], ["Cl", "4d", 0, 0.268, 0.9018], ["Cl", "4d", 0, 0.4159, 0.6275]], "relaxed_in": "r²SCAN+rVV10", "before_relaxation": {"source": "a calculated one from the Alexandria database", "space_group": "Imm2", "cell": {"a": 5.563, "b": 24.631, "c": 6.343}, "sites": [["Rb", "2a", 0, 0, 0], ["Tl", "4d", 0, 0.2879, 0.4766], ["Sn", "4d", 0, 0.3925, 0.0532], ["Cl", "2b", 0, 0.5, 0.1631], ["Cl", "4d", 0, 0.1026, 0.5841], ["Cl", "4d", 0, 0.2718, 0.9543], ["Cl", "4d", 0, 0.414, 0.6599]]}}, "values": {"formation_energy_eV_per_atom": -1.351, "energy_above_hull_meV_per_atom": 73, "cohesive_energy_eV_per_atom": 3.16, "band_gap_eV": 2.47, "gap_is_direct": false, "least_direct_gap_eV": 2.5, "density_g_per_cm3": 4.07, "volume_Å3_per_atom": 33.32, "magnetic_order": "none", "formation_energy_with_spin_orbit_eV_per_atom": -1.318, "band_gap_with_spin_orbit_eV": 2.28, "least_direct_gap_with_spin_orbit_eV": 2.32, "dimensions_of_bonding": 3, "is_polar": true, "nearest_neighbours_Å": {"Sn–Cl": 2.51, "Tl–Cl": 2.97, "Rb–Cl": 3.48}, "neighbours": {"Rb": "10 Cl at 3.48 to 4.04 Å [2 more Cl at 4.80 Å]", "Tl": "5 Cl at 2.97 to 3.26 Å and 1 Sn at 3.45 Å", "Sn": "5 Cl at 2.51 to 2.99 Å and 1 Tl at 3.45 Å [SnCl₅ square pyramid]", "Cl1": "2 Sn at 2.68 Å (149° apart) and 2 Rb at 3.54 Å", "Cl2": "2 Sn at 2.75 Å (174° apart) and 2 Rb at 3.80 and 4.04 Å", "Cl3": "4 Tl (1 at 2.97, 2 at 3.06 and 1 at 3.26 Å) and 1 Sn at 2.99 Å", "Cl4": "1 Sn at 2.51 Å, 1 Tl at 3.25 Å and 2 Rb at 3.48 Å"}, "lowest_mixture_of_other_formulas": [{"formula": "RbSn2Cl5", "space_group": "I4/mcm", "share_of_atoms": 0.667, "formation_energy_eV_per_atom": -1.53, "structure_is_by_analogy": true}, {"formula": "TlCl", "space_group": "Pm-3m", "share_of_atoms": 0.333, "formation_energy_eV_per_atom": -1.214, "structure_is_from": "the Materials Project"}], "energy_above_that_mixture_meV_per_atom": 73}, "notes_on_the_results": {"notes": ["Through its 5 Cl, Tl shares edges with 4 Tl and 1 Sn, and corners with 4 Tl (Tl–Cl–Tl 128 to 162°) and 3 Sn. Through its 5 Cl, Sn shares an edge with 1 Tl, and corners with 3 Tl and 3 Sn (Sn–Cl–Sn 149 to 174°). That count leaves out Rb.", "No moments survive from a start with parallel spins.", "The band gap is indirect, from the zone-boundary point k = (0.5, 0, 0.5) to a point near k = (0.37, 0.5, 0.5). At their nearest, the two edges' k-points lie 0.20 Å⁻¹ apart. The least direct gap lies at the zone-boundary point k = (0.5, 0.5, 0.5). Here k is in the reciprocal axes of the conventional cell."], "on_the_method": {"known_error": "On compounds with a large volume per atom in our tests, it missed measured formation enthalpies by 0.06 eV per atom and volumes by 1.7% on average. Its competing phases and elements may have used any of our builds. Put on one zero, their energies agreed within 0.13 meV per atom in nine of ten, but about one magnetic run in fifty ended in another state."}}, "run_times": {"relaxation_and_ground_state": ["The learned potential PET-MAD, first guess at the structure, which DFT may not use (12 atoms): 17 s on 4 vCPUs (Intel Xeon).", "Our DFT code, r²SCAN+rVV10 single point, 2 runs (12 atoms): 16 s (24 k-points) and 29 s (25 k-points, spin-polarised) on 4 vCPUs (Intel Xeon).", "Our DFT code, r²SCAN+rVV10 relaxation (12 atoms, 25 k-points, 11 steps): 77 s on 4 vCPUs (Intel Xeon).", "Our DFT code, r²SCAN+rVV10 relaxation (12 atoms, 100 k-points, 2 steps): 13 s on 16 vCPUs (Intel Xeon).", "Our DFT code, r²SCAN+rVV10 single point with band energies (12 atoms, 25 k-points, bands at 50 k-points): 14 s on 16 vCPUs (Intel Xeon).", "Our DFT code, r²SCAN+rVV10 single point with band energies, 2 runs (12 atoms, 25 k-points): 29 s (bands at 15 k-points) and 31 s (bands at 26 k-points) on 4 vCPUs (Intel Xeon).", "Our DFT code, r²SCAN+rVV10+SOC single point with band energies, 2 runs (12 atoms, 24 k-points): 19 s (bands at 13 k-points) and 23 s (with a search for the band edges over many further k-points) on 16 vCPUs (Intel Xeon).", "Together these used 32 vCPU-minutes."]}}